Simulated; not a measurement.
{"subject": "A step of wet etching: the Si–N bond of Si(NHSiH₃)₂(NH₂)–NHSiH₃, attacked in water by OH⁻, with 3 further water molecules", "context": "The cluster is a free molecule that stands for one site of silicon nitride, with no lattice to hold it. The etchant is met in TMAH, KOH and ammonia baths. Clusters and etchants are crossed systematically, so this needn't be a workable etch, and one step's rate isn't a film's etch rate.", "cluster_smiles": "N[Si:1](N[SiH3])(N[SiH3])[NH:2][SiH3]", "etchant_smiles": "[OH-:3]", "numbered_atoms": "1 is the centre, 2 leaves it, and 3 or an atom like it attacks. Protons on N, O, S and halogens are free to move, so the names are of the starting forms.", "total_charge": -1, "method": {"search": "A learned potential (OrbMol-v2), with a correction for the solvent that we fitted to DFT, searched at random for the complexes, intermediates and saddles, with protons passing directly or by way of the other molecules. It kept only paths on which the named etchant breaks the named bond, though a water may bind the centre too, and which leave the cluster's other bonds whole. So an attack by another of the molecules, on another bond or on a capping group may be faster. Most of that search ran on a quicker network that we taught to copy the potential, which then refined the lowest. All structures are closed shells, so no path by way of radicals, or of the solid's own electrons and holes, was searched.", "structures_and_vibrations": "B3LYP-D4 in PySCF, in a C-PCM continuum of water with SMD's radii (but at least 2 Å for metals), then converged the lowest candidates, followed each saddle downhill to both its ends by relaxations in short steps, and gave the vibrations, by differences of its forces. Its basis is def2-SVP on H to F, and def2-TZVP on heavier atoms without the main groups' f functions, with diffuse functions on N, chalcogens and halogens. Every structure, vibration and energy here is from DFT or beyond. ", "energies": "Final energies are single points by PySCF, in the def2-TZVPD basis with density fitting, in SMD's continuum of water at 25 °C, with SMD18's radii for Br and I and at least 2 Å for each metal. Elements past Kr have def2's scalar-relativistic core potentials, and there is no other relativity, no spin–orbit coupling and no counterpoise correction. The second continuum is C-PCM, with 1.2 times the van der Waals radii (1.32 Å for H, and at least 2.4 Å for metals) and no surface tensions. The values in a vacuum are on the same structures. There most ions with two or more negative charges don't bind their last electrons, which only the basis holds in. CCSD(T) is a composite estimate of its basis limit in a vacuum, with ωB97M-V's solvation energy added: Hartree–Fock in quadruple zeta, MP2's correlation extrapolated from triple and quadruple zeta (both by PySCF), and Psi4's DLPNO-CCSD(T) less its local MP2 in triple zeta, with its normal cut-offs, but for a tight one on pairs and looser ones on triples. The bases are jun-cc-pV(n+d)Z for H, B to F and Al to Cl, cc-pwCVnZ for the d block, and aug-cc-pwCVnZ less its highest diffuse shell for the heavier p block, with core potentials from Cu on. The d block's outer cores and the heavier p block's d shells are correlated, and other cores are frozen. On 14 small reactions of ours, the local approximation was 0.014 eV (0.6% of their mean size) from canonical CCSD(T) on average, and at most 0.04 eV (3%), and bound every complex a little too weakly.", "charges_and_bond_orders": "Charges, Wiberg's bond orders (both in intrinsic atomic orbitals) and frontier levels are ωB97M-V's in SMD. Atoms are numbered by their lines in that point's own structure, and angles are in degrees.", "free_energies": "A free energy adds to each method's energy the zero-point and thermal terms of a rigid rotor and harmonic oscillator, with Grimme's free-rotor entropy for soft modes, at 1 mol/L. Each state is the lowest arrangement that was found for it, with no symmetry number or entropy of conformers, so values are for one bond. Changes of conformer and of hydrogen bonds, the moves of protons away from an intermediate's centre or within the reactants' and products' complexes, and a metal's uptake of water are all taken to be fast.", "barriers_and_rates": "The barrier is the largest rise in free energy along the path, from the separate reactants, their complex, or any intermediate that is reached before that rise's top. B3LYP-D4, with estimated thermal terms, judges which minima off the path are so reached. But where such a minimum seemed deep enough to raise the barrier, and its way in lay within about 30 kJ/mol of that top, ωB97M-V at 25 °C settles it for all methods. Every method's barrier is along the path that is lowest by ωB97M-V, which needn't be its own lowest. Rates are Eyring's, with no tunnelling or recrossing. The continuum is that of pure water at 25 °C at every temperature, which is a rough stand-in for a hot or concentrated bath, and its own entropy is counted in the energy. Bringing molecules together costs a gas's entropy here, so a barrier from the separate reactants probably grows too fast with temperature, by roughly 15 kJ/mol in 100 K, and these rates give no reliable activation energy."}, "known_errors": "These calculations missed their check against measurements, in every method. On 31 measured rates of molecules in water, ωB97M-V's barriers are 13 kJ/mol (17%) off on average, which is over a hundredfold in rate. It orders 49 of 53 clearly different pairs of molecules' rates rightly, but its differences are about as far off as the measured ones are large. Against 19 etch rates of Si, Ge and their compounds, each taken as one site's barrier, it's 27 kJ/mol (30%) off, and orders only 16 of 21 clear pairs rightly, so it doesn't predict selectivities. Its 22 activation energies are 30 kJ/mol (51%) too low on average. No molecule tested an oxidation, fluoride's attack on Si, or any bond of Si or Ge but Si–O, and nothing tested HfO₂, ZrO₂, a low-k film or any III–V compound but AlN. For Si–N bonds, ωB97M-V's barriers are 38 kJ/mol (40%) too low on average against six etch rates of silicon nitride, and they wrongly make it faster than silica in dilute HF. Water's own path also runs in such a bath, so a barrier above water's doesn't mean that this etchant slows the step. In our own tests, three new searches in place of the one, with an earlier and less thorough way of following them up, moved 102 barriers by 4 kJ/mol (6%) on average, 13 of them by over 10, and by at most 26. Converging and vibrating the structures again in a triple-zeta basis on every atom moved 21 smaller cases' barriers by 1.2 kJ/mol (1.4%) on average, and by at most 4. The forces leave out the grid's response. Adding it, on a finer grid, moved 34 structures' free energies by 0.3 kJ/mol on average (0.4% of a typical barrier), and by at most 3.", "separate_reactants": {"about": "The zero of every level is the cluster alone at 1 mol/L, and the etchant together with its waters at 1 mol/L, each in the continuum.", "cluster": {"centre": "Si2", "centre's_charge": 1.76, "centre's_neighbours": [{"atoms": "Si2–N7", "group": "NH(Si), which leaves", "length_ang": 1.724, "bond_order": 0.75, "charge": -1.2, "hydrogen_bonds_accepted": 0}, {"atoms": "Si2–N1", "group": "NH₂", "length_ang": 1.716, "bond_order": 0.82, "charge": -1.05, "hydrogen_bonds_accepted": 0, "angle_from_the_leaving_atom": 110}, {"atoms": "Si2–N3", "group": "NH(Si)", "length_ang": 1.729, "bond_order": 0.73, "charge": -1.2, "hydrogen_bonds_accepted": 0, "angle_from_the_leaving_atom": 106}, {"atoms": "Si2–N5", "group": "NH(Si)", "length_ang": 1.72, "bond_order": 0.76, "charge": -1.19, "hydrogen_bonds_accepted": 0, "angle_from_the_leaving_atom": 109}], "highest_filled_eV": -9.426, "lowest_empty_eV": 0.859}, "etchant_with_its_waters": {"molecules": "OH⁻ + 3 H₂O", "highest_filled_eV": -9.85}}, "mechanism": "associative: the centre takes a new group, and the bond breaks afterwards", "lowest_path_found": [{"point": "the reactants' complex", "molecules": "Si₄H₁₄N₄ + OH⁻ + 3 H₂O", "free_energy_at_25_C_kJ_per_mol": {"ωB97M-V": 30.8, "PBE0-D3(BJ)": 27.4, "r²SCAN-D4": 25.0, "LC-ωPBE-D3(BJ)": 33.5, "ωB97M-V in C-PCM": 30.8}, "energy_without_thermal_terms_by_ωB97M-V_kJ_per_mol": -36.6, "centre": "Si2", "centre's_charge": 1.74, "centre's_neighbours": [{"atoms": "Si2–N7", "group": "NH(Si), which leaves", "length_ang": 1.721, "bond_order": 0.77, "charge": -1.19, "hydrogen_bonds_accepted": 0}, {"atoms": "Si2–N1", "group": "NH₂", "length_ang": 1.731, "bond_order": 0.78, "charge": -1.01, "hydrogen_bonds_accepted": 1, "angle_from_the_leaving_atom": 108}, {"atoms": "Si2–N3", "group": "NH(Si)", "length_ang": 1.713, "bond_order": 0.77, "charge": -1.21, "hydrogen_bonds_accepted": 0, "angle_from_the_leaving_atom": 111}, {"atoms": "Si2–N5", "group": "NH(Si)", "length_ang": 1.727, "bond_order": 0.74, "charge": -1.19, "hydrogen_bonds_accepted": 0, "angle_from_the_leaving_atom": 107}]}, {"point": "saddle 1", "what": "Between the two ends of its descents, Si2–O9 forms.", "unstable_mode_per_cm": "125i", "that_mode_mostly_changes": ["Si2–O9"], "free_energy_at_25_C_kJ_per_mol": {"ωB97M-V": 53.8, "PBE0-D3(BJ)": 57.6, "r²SCAN-D4": 50.4, "LC-ωPBE-D3(BJ)": 59.5, "ωB97M-V in C-PCM": 59.0}, "energy_without_thermal_terms_by_ωB97M-V_kJ_per_mol": -19.0, "centre": "Si2", "centre's_charge": 1.71, "centre's_neighbours": [{"atoms": "Si2–N7", "group": "NH(Si), which leaves", "length_ang": 1.725, "bond_order": 0.77, "charge": -1.17, "hydrogen_bonds_accepted": 0}, {"atoms": "Si2–N1", "group": "NH₂", "length_ang": 1.751, "bond_order": 0.73, "charge": -0.99, "hydrogen_bonds_accepted": 1, "angle_from_the_leaving_atom": 115}, {"atoms": "Si2–N3", "group": "NH(Si)", "length_ang": 1.729, "bond_order": 0.76, "charge": -1.18, "hydrogen_bonds_accepted": 0, "angle_from_the_leaving_atom": 117}, {"atoms": "Si2–N5", "group": "NH(Si)", "length_ang": 1.76, "bond_order": 0.69, "charge": -1.18, "hydrogen_bonds_accepted": 0, "angle_from_the_leaving_atom": 102}, {"atoms": "Si2–O9", "group": "OH", "length_ang": 2.565, "bond_order": 0.15, "charge": -0.94, "hydrogen_bonds_accepted": 2, "angle_from_the_leaving_atom": 76}]}, {"point": "intermediate 1", "what": "an adduct", "molecules": "Si₄H₁₅N₄O⁻ + 3 H₂O", "free_energy_at_25_C_kJ_per_mol": {"ωB97M-V": 29.2, "PBE0-D3(BJ)": 33.3, "r²SCAN-D4": 27.3, "LC-ωPBE-D3(BJ)": 34.9, "ωB97M-V in C-PCM": 30.2}, "energy_without_thermal_terms_by_ωB97M-V_kJ_per_mol": -55.9, "centre": "Si2", "centre's_charge": 1.68, "centre's_neighbours": [{"atoms": "Si2–N7", "group": "NH(Si), which leaves", "length_ang": 1.76, "bond_order": 0.72, "charge": -1.17, "hydrogen_bonds_accepted": 0}, {"atoms": "Si2–N1", "group": "NH₂", "length_ang": 1.784, "bond_order": 0.69, "charge": -0.99, "hydrogen_bonds_accepted": 1, "angle_from_the_leaving_atom": 120}, {"atoms": "Si2–N3", "group": "NH(Si)", "length_ang": 1.762, "bond_order": 0.72, "charge": -1.17, "hydrogen_bonds_accepted": 0, "angle_from_the_leaving_atom": 121}, {"atoms": "Si2–N5", "group": "NH(Si)", "length_ang": 1.861, "bond_order": 0.56, "charge": -1.17, "hydrogen_bonds_accepted": 0, "angle_from_the_leaving_atom": 91}, {"atoms": "Si2–O9", "group": "OH", "length_ang": 1.863, "bond_order": 0.46, "charge": -0.86, "hydrogen_bonds_accepted": 2, "angle_from_the_leaving_atom": 86}]}, {"point": "saddle 2", "what": "Between the two ends of its descents, H33 moves from O12 to N7.", "unstable_mode_per_cm": "1070i", "that_mode_mostly_changes": ["O12–H33", "N7–H33"], "free_energy_at_25_C_kJ_per_mol": {"ωB97M-V": 55.1, "PBE0-D3(BJ)": 55.1, "r²SCAN-D4": 43.6, "LC-ωPBE-D3(BJ)": 59.8, "ωB97M-V in C-PCM": 57.4}, "energy_without_thermal_terms_by_ωB97M-V_kJ_per_mol": -22.9, "centre": "Si2", "centre's_charge": 1.69, "centre's_neighbours": [{"atoms": "Si2–N7", "group": "NH₂(Si), which leaves", "length_ang": 1.993, "bond_order": 0.46, "charge": -1.05, "hydrogen_bonds_accepted": 0}, {"atoms": "Si2–N1", "group": "NH₂", "length_ang": 1.769, "bond_order": 0.72, "charge": -1.0, "hydrogen_bonds_accepted": 1, "angle_from_the_leaving_atom": 89}, {"atoms": "Si2–N3", "group": "NH(Si)", "length_ang": 1.752, "bond_order": 0.72, "charge": -1.17, "hydrogen_bonds_accepted": 0, "angle_from_the_leaving_atom": 89}, {"atoms": "Si2–N5", "group": "NH(Si)", "length_ang": 1.76, "bond_order": 0.72, "charge": -1.17, "hydrogen_bonds_accepted": 0, "angle_from_the_leaving_atom": 91}, {"atoms": "Si2–O9", "group": "OH", "length_ang": 1.787, "bond_order": 0.52, "charge": -0.91, "hydrogen_bonds_accepted": 0, "angle_from_the_leaving_atom": 177}], "other_changing_bonds": [{"atoms": "N7–H33", "length_ang": 1.282, "bond_order": 0.45}, {"atoms": "O12–H33", "length_ang": 1.244, "bond_order": 0.41}]}, {"point": "intermediate 2", "what": "an adduct", "molecules": "Si₄H₁₆N₄O + OH⁻ + 2 H₂O", "free_energy_at_25_C_kJ_per_mol": {"ωB97M-V": 49.3, "PBE0-D3(BJ)": 54.7, "r²SCAN-D4": 44.4, "LC-ωPBE-D3(BJ)": 56.2, "ωB97M-V in C-PCM": 53.0}, "energy_without_thermal_terms_by_ωB97M-V_kJ_per_mol": -34.3, "centre": "Si2", "centre's_charge": 1.71, "centre's_neighbours": [{"atoms": "Si2–N7", "group": "NH₂(Si), which leaves", "length_ang": 2.142, "bond_order": 0.34, "charge": -0.96, "hydrogen_bonds_accepted": 0}, {"atoms": "Si2–N1", "group": "NH₂", "length_ang": 1.756, "bond_order": 0.74, "charge": -1.0, "hydrogen_bonds_accepted": 1, "angle_from_the_leaving_atom": 86}, {"atoms": "Si2–N3", "group": "NH(Si)", "length_ang": 1.74, "bond_order": 0.74, "charge": -1.18, "hydrogen_bonds_accepted": 0, "angle_from_the_leaving_atom": 86}, {"atoms": "Si2–N5", "group": "NH(Si)", "length_ang": 1.753, "bond_order": 0.72, "charge": -1.17, "hydrogen_bonds_accepted": 0, "angle_from_the_leaving_atom": 87}, {"atoms": "Si2–O9", "group": "OH", "length_ang": 1.746, "bond_order": 0.57, "charge": -0.92, "hydrogen_bonds_accepted": 0, "angle_from_the_leaving_atom": 177}]}, {"point": "saddle 3", "what": "Between the two ends of its descents, Si2–N7 breaks.", "unstable_mode_per_cm": "97i", "that_mode_mostly_changes": ["Si2–N7"], "free_energy_at_25_C_kJ_per_mol": {"ωB97M-V": 48.5, "PBE0-D3(BJ)": 56.0, "r²SCAN-D4": 45.5, "LC-ωPBE-D3(BJ)": 57.5, "ωB97M-V in C-PCM": 52.4}, "energy_without_thermal_terms_by_ωB97M-V_kJ_per_mol": -31.0, "note": "By ωB97M-V, with the thermal terms, it lies under a neighbouring minimum, and so is no barrier from that side.", "centre": "Si2", "centre's_charge": 1.74, "centre's_neighbours": [{"atoms": "Si2–N7", "group": "NH₂(Si), which leaves", "length_ang": 2.414, "bond_order": 0.22, "charge": -0.99, "hydrogen_bonds_accepted": 0}, {"atoms": "Si2–N1", "group": "NH₂", "length_ang": 1.743, "bond_order": 0.76, "charge": -1.0, "hydrogen_bonds_accepted": 1, "angle_from_the_leaving_atom": 82}, {"atoms": "Si2–N3", "group": "NH(Si)", "length_ang": 1.728, "bond_order": 0.76, "charge": -1.18, "hydrogen_bonds_accepted": 0, "angle_from_the_leaving_atom": 83}, {"atoms": "Si2–N5", "group": "NH(Si)", "length_ang": 1.74, "bond_order": 0.73, "charge": -1.18, "hydrogen_bonds_accepted": 0, "angle_from_the_leaving_atom": 84}, {"atoms": "Si2–O9", "group": "OH", "length_ang": 1.713, "bond_order": 0.63, "charge": -0.92, "hydrogen_bonds_accepted": 0, "angle_from_the_leaving_atom": 176}]}, {"point": "the products' complex", "molecules": "Si₃H₁₀N₃O⁻ + SiH₅N + 3 H₂O", "free_energy_at_25_C_kJ_per_mol": {"ωB97M-V": -27.3, "PBE0-D3(BJ)": -27.4, "r²SCAN-D4": -33.6, "LC-ωPBE-D3(BJ)": -19.8, "ωB97M-V in C-PCM": -23.1}, "energy_without_thermal_terms_by_ωB97M-V_kJ_per_mol": -95.0, "centre": "Si2", "centre's_charge": 1.75, "centre's_neighbours": [{"atoms": "Si2–N7", "group": "NH₂(Si), which leaves", "length_ang": 3.955, "bond_order": 0, "charge": -1.02, "hydrogen_bonds_accepted": 1}, {"atoms": "Si2–N1", "group": "NH₂", "length_ang": 1.737, "bond_order": 0.75, "charge": -1.03, "hydrogen_bonds_accepted": 1}, {"atoms": "Si2–N3", "group": "NH(Si)", "length_ang": 1.743, "bond_order": 0.7, "charge": -1.2, "hydrogen_bonds_accepted": 0}, {"atoms": "Si2–N5", "group": "NH(Si)", "length_ang": 1.735, "bond_order": 0.73, "charge": -1.19, "hydrogen_bonds_accepted": 0}, {"atoms": "Si2–O12", "group": "O", "length_ang": 1.603, "bond_order": 0.9, "charge": -1.03, "hydrogen_bonds_accepted": 3}]}], "barrier": {"at_25_C_kJ_per_mol": {"ωB97M-V": 55.1, "PBE0-D3(BJ)": 57.6, "r²SCAN-D4": 50.4, "LC-ωPBE-D3(BJ)": 59.8, "ωB97M-V in C-PCM": 59.0}, "range_over_the_methods_kJ_per_mol": 9.4, "that_range_as_percent_of_ωB97M-V's_barrier": 17, "by_ωB97M-V_it_runs": "from the separate reactants to saddle 2", "its_parts_by_ωB97M-V_kJ_per_mol": {"energy_in_a_vacuum": -80.5, "the_continuum": 57.7, "zero_point_energy": 13.5, "thermal_enthalpy": -7.1, "minus_T_times_entropy": 71.6}, "the_same_rise_by_the_structures'_B3LYP-D4_kJ_per_mol": 74.2}, "rates": [{"celsius": 25, "barrier_by_ωB97M-V_kJ_per_mol": 55.1, "log10_of_the_rate_per_second_with_1_mol_per_L_of_etchant": {"ωB97M-V": 3.1, "PBE0-D3(BJ)": 2.7, "r²SCAN-D4": 4.0, "LC-ωPBE-D3(BJ)": 2.3, "ωB97M-V in C-PCM": 2.5}, "log10_of_the_dilute_rate_constant_from_the_separate_reactants_by_ωB97M-V_L_per_mol_s": 3.1}, {"celsius": 80, "barrier_by_ωB97M-V_kJ_per_mol": 67.9, "log10_of_the_rate_per_second_with_1_mol_per_L_of_etchant": {"ωB97M-V": 2.8, "PBE0-D3(BJ)": 2.7, "r²SCAN-D4": 3.7, "LC-ωPBE-D3(BJ)": 2.1, "ωB97M-V in C-PCM": 2.4}}], "other_minima": [{"point": "intermediate 3", "what": "an adduct", "molecules": "Si₄H₁₆N₄O + OH⁻ + 2 H₂O", "free_energy_at_25_C_kJ_per_mol": {"ωB97M-V": 13.8, "PBE0-D3(BJ)": 18.1, "r²SCAN-D4": 6.7, "LC-ωPBE-D3(BJ)": 20.8, "ωB97M-V in C-PCM": 15.7}, "energy_without_thermal_terms_by_ωB97M-V_kJ_per_mol": -71.6, "centre": "Si2", "centre's_charge": 1.71, "centre's_neighbours": [{"atoms": "Si2–N7", "group": "NH(Si), which leaves", "length_ang": 1.76, "bond_order": 0.71, "charge": -1.17, "hydrogen_bonds_accepted": 1}, {"atoms": "Si2–N1", "group": "NH₃", "length_ang": 2.152, "bond_order": 0.34, "charge": -0.77, "hydrogen_bonds_accepted": 0, "angle_from_the_leaving_atom": 85}, {"atoms": "Si2–N3", "group": "NH(Si)", "length_ang": 1.803, "bond_order": 0.61, "charge": -1.17, "hydrogen_bonds_accepted": 0, "angle_from_the_leaving_atom": 96}, {"atoms": "Si2–N5", "group": "NH(Si)", "length_ang": 1.748, "bond_order": 0.74, "charge": -1.17, "hydrogen_bonds_accepted": 0, "angle_from_the_leaving_atom": 121}, {"atoms": "Si2–O11", "group": "OH", "length_ang": 1.663, "bond_order": 0.73, "charge": -0.94, "hydrogen_bonds_accepted": 0, "angle_from_the_leaving_atom": 118}], "imaginary_modes_counted_as_real_per_cm": ["8i"]}], "net_reaction": {"about": "That bond's reaction with the neutral reagent, between separate molecules in the continuum with no explicit water, each at 1 mol/L but for water, which is pure. Against eight measured equilibria, ωB97M-V's net reactions are 28 kJ/mol (109%) too favourable for the four in which HF replaces a borate's OH, and 6 (47%) off on average for the rest.", "smiles": "N[Si](N[SiH3])(N[SiH3])N[SiH3] + O >> N[SiH3] + N[Si](O)(N[SiH3])N[SiH3]", "free_energy_at_25_C_kJ_per_mol": {"ωB97M-V": -39.2, "PBE0-D3(BJ)": -34.1, "r²SCAN-D4": -42.6, "LC-ωPBE-D3(BJ)": -31.7, "CCSD(T)": -39.2, "ωB97M-V in C-PCM": -44.3}, "energy_without_thermal_terms_by_ωB97M-V_kJ_per_mol": -21.9}, "other_saddles_or_held_points": {"about": "These are the structures' own B3LYP-D4 energies, with no thermal terms, above the reactants' complex. None is on the paths above.", "list": [{"between": ["intermediate 3", "a side reaction's product"], "is_a_saddle": true, "energy_kJ_per_mol": -1.7, "changing_bonds_ang": ["N–Si 2.21", "O–H 1.14", "O–H 1.29"]}, {"between": ["intermediate 3", "intermediate 1"], "is_a_saddle": true, "energy_kJ_per_mol": 19.6, "changing_bonds_ang": ["N–H 1.33", "O–H 1.20"]}, {"between": ["the products' complex", "an adduct"], "is_a_saddle": true, "energy_kJ_per_mol": 39.9, "changing_bonds_ang": ["N–Si 2.02", "Si–N 2.52"]}, {"between": ["the products' complex", "intermediate 1"], "is_a_saddle": true, "energy_kJ_per_mol": 47.5, "changing_bonds_ang": ["Si–N 1.99", "N–H 1.30", "O–H 1.22"]}, {"between": ["an adduct", "an adduct"], "is_a_saddle": true, "energy_kJ_per_mol": 50.1, "changing_bonds_ang": ["N–H 1.25", "O–H 1.27"]}, {"between": ["intermediate 3", "an adduct"], "is_a_saddle": true, "energy_kJ_per_mol": 58.8, "changing_bonds_ang": ["Si–O 2.59"]}]}, "starts_in_the_search": 9531, "series": ["Si(NH₂)–NHSiH₃, with NH₂ or NHSiH₃ on the centre, in which what changes is the number of NHSiH₃ groups on the centre", "Si(NHSiH₃)₂(NH₂)–NHSiH₃ with each etchant"], "structures_ang": {"the separate cluster": ["N -1.683 1.967 0.838", "Si -0.598 0.756 0.290", "N 0.693 1.296 -0.725", "Si 1.184 0.576 -2.216", "N 0.126 0.011 1.661", "Si 1.791 -0.418 1.836", "N -1.451 -0.433 -0.621", "Si -1.485 -2.130 -0.303", "H -1.323 2.717 1.427", "H -2.371 2.342 0.186", "H 1.184 2.150 -0.459", "H 2.419 1.266 -2.667", "H 1.474 -0.873 -2.068", "H 0.166 0.707 -3.294", "H -0.473 -0.176 2.466", "H 2.691 0.764 1.925", "H 2.274 -1.250 0.705", "H 1.926 -1.196 3.094", "H -2.026 -0.116 -1.403", "H -2.265 -2.776 -1.390", "H -2.129 -2.464 0.996", "H -0.123 -2.722 -0.276"], "the reactants' complex": ["N -1.024 1.117 1.388", "Si -0.087 0.985 -0.062", "N 0.465 -0.629 -0.227", "Si 2.081 -1.139 -0.497", "N -0.934 1.359 -1.520", "Si -1.029 0.332 -2.904", "N 1.227 2.092 0.045", "Si 1.802 3.107 -1.228", "O -1.281 -2.662 0.782", "O 0.589 -0.107 3.413", "O -3.273 -1.019 0.646", "O 0.533 -2.774 2.588", "H -1.854 0.517 1.411", "H -1.298 2.062 1.660", "H -0.186 -1.386 0.074", "H 2.993 -0.926 0.663", "H 2.072 -2.595 -0.793", "H 2.693 -0.428 -1.650", "H -1.476 2.222 -1.561", "H -1.763 1.075 -3.962", "H -1.762 -0.937 -2.647", "H 0.310 -0.034 -3.432", "H 1.741 2.138 0.925", "H 0.835 4.176 -1.597", "H 2.102 2.346 -2.468", "H 3.052 3.758 -0.757", "H -1.385 -3.467 0.256", "H 0.030 0.348 2.735", "H 0.580 -1.054 3.139", "H -3.260 -0.650 -0.249", "H -2.501 -1.690 0.665", "H 0.215 -3.353 3.295", "H -0.207 -2.784 1.870"], "saddle 1": ["N 1.089 -0.243 1.281", "Si 0.207 -0.269 -0.232", "N 1.061 -0.755 -1.655", "Si 1.238 -2.371 -2.218", "N -0.822 -1.669 0.051", "Si -1.095 -2.606 1.465", "N -0.951 0.996 -0.423", "Si -2.619 0.913 -0.019", "O 1.650 1.824 -0.574", "O 1.008 2.536 -2.972", "O 0.915 3.254 1.512", "O -0.340 1.175 3.179", "H 1.450 -1.149 1.583", "H 1.863 0.419 1.283", "H 1.642 -0.046 -2.096", "H 1.766 -3.306 -1.186", "H -0.034 -2.963 -2.715", "H 2.201 -2.350 -3.351", "H -1.416 -1.934 -0.735", "H -1.960 -3.759 1.104", "H 0.178 -3.129 2.033", "H -1.766 -1.858 2.564", "H -0.586 1.916 -0.655", "H -3.380 -0.065 -0.841", "H -3.204 2.260 -0.256", "H -2.872 0.557 1.405", "H 2.588 1.588 -0.550", "H 0.429 1.830 -3.291", "H 1.274 2.245 -2.024", "H 0.437 2.631 2.092", "H 1.213 2.696 0.721", "H -1.285 1.061 2.996", "H 0.119 0.572 2.523"], "intermediate 1": ["N 1.154 -0.223 1.327", "Si 0.416 0.000 -0.282", "N 1.160 -0.767 -1.683", "Si 1.112 -2.442 -2.052", "N -0.706 -1.460 -0.016", "Si -0.995 -2.508 1.298", "N -0.962 1.081 -0.462", "Si -2.587 0.766 -0.022", "O 1.473 1.515 -0.529", "O 1.035 2.761 -2.867", "O 0.911 3.280 1.496", "O -0.320 1.242 3.129", "H 1.292 -1.183 1.640", "H 2.031 0.273 1.480", "H 1.816 -0.213 -2.231", "H 1.533 -3.343 -0.945", "H -0.203 -2.945 -2.539", "H 2.079 -2.665 -3.169", "H -1.314 -1.658 -0.809", "H -1.902 -3.609 0.870", "H 0.258 -3.135 1.816", "H -1.624 -1.866 2.491", "H -0.760 2.053 -0.684", "H -3.288 -0.247 -0.859", "H -3.337 2.045 -0.201", "H -2.790 0.361 1.398", "H 2.418 1.309 -0.524", "H 0.437 2.177 -3.356", "H 1.192 2.289 -2.002", "H 0.425 2.701 2.119", "H 1.138 2.671 0.747", "H -1.259 1.103 2.932", "H 0.167 0.633 2.489"], "saddle 2": ["N -0.069 0.672 2.130", "Si -0.370 0.778 0.390", "N 0.872 0.273 -0.737", "Si 2.218 1.210 -1.242", "N -1.925 1.357 -0.197", "Si -2.207 2.938 -0.804", "N -1.038 -1.098 0.443", "Si -1.876 -1.789 -0.933", "O 0.308 2.428 0.277", "O 2.309 -0.857 2.374", "O 1.969 -3.021 -1.531", "O 0.910 -2.644 0.881", "H -0.643 0.042 2.687", "H 0.025 1.551 2.635", "H 0.913 -0.701 -1.022", "H 3.095 1.714 -0.149", "H 1.896 2.368 -2.118", "H 3.071 0.295 -2.063", "H -2.731 0.737 -0.204", "H -1.371 3.312 -1.976", "H -2.081 4.037 0.194", "H -3.626 2.968 -1.272", "H -1.645 -1.200 1.265", "H -1.134 -1.483 -2.177", "H -1.965 -3.266 -0.787", "H -3.263 -1.268 -1.057", "H 0.181 2.999 1.045", "H 1.916 -1.614 1.867", "H 1.558 -0.208 2.336", "H 2.611 -2.302 -1.630", "H 1.585 -2.898 -0.613", "H 0.565 -3.450 1.292", "H -0.057 -1.884 0.696"], "intermediate 2": ["N -0.050 0.681 2.179", "Si -0.286 0.894 0.453", "N 0.935 0.335 -0.654", "Si 2.263 1.247 -1.252", "N -1.871 1.364 -0.132", "Si -2.224 2.835 -0.950", "N -1.012 -1.122 0.464", "Si -1.835 -1.710 -0.999", "O 0.373 2.509 0.375", "O 2.258 -1.002 2.486", "O 1.476 -2.687 -1.577", "O 1.154 -2.853 0.964", "H -0.675 0.072 2.704", "H 0.094 1.536 2.713", "H 0.968 -0.645 -0.932", "H 3.177 1.781 -0.205", "H 1.888 2.390 -2.126", "H 3.071 0.315 -2.089", "H -2.673 0.757 0.020", "H -1.345 3.069 -2.126", "H -2.144 4.056 -0.101", "H -3.626 2.743 -1.443", "H -1.660 -1.204 1.255", "H -1.230 -1.116 -2.206", "H -1.737 -3.187 -1.067", "H -3.261 -1.324 -0.899", "H 0.051 3.130 1.040", "H 1.891 -1.768 1.947", "H 1.531 -0.336 2.413", "H 2.408 -2.467 -1.717", "H 1.381 -2.813 -0.563", "H 0.915 -3.721 1.319", "H -0.207 -1.761 0.707"], "saddle 3": ["N -0.053 0.672 2.249", "Si -0.212 1.040 0.553", "N 0.952 0.416 -0.560", "Si 2.270 1.273 -1.260", "N -1.808 1.433 -0.019", "Si -2.193 2.701 -1.115", "N -1.041 -1.226 0.494", "Si -1.901 -1.645 -0.981", "O 0.477 2.608 0.536", "O 2.216 -1.074 2.555", "O 1.375 -2.550 -1.603", "O 1.274 -2.924 0.927", "H -0.724 0.050 2.694", "H 0.085 1.487 2.847", "H 0.922 -0.565 -0.837", "H 3.252 1.797 -0.272", "H 1.865 2.419 -2.117", "H 2.994 0.306 -2.130", "H -2.594 0.866 0.293", "H -1.247 2.734 -2.261", "H -2.173 4.062 -0.507", "H -3.566 2.467 -1.635", "H -1.663 -1.316 1.303", "H -1.315 -0.959 -2.151", "H -1.875 -3.110 -1.231", "H -3.314 -1.225 -0.817", "H 0.042 3.269 1.090", "H 1.893 -1.829 1.969", "H 1.489 -0.410 2.474", "H 2.294 -2.330 -1.814", "H 1.373 -2.758 -0.595", "H 1.131 -3.831 1.232", "H -0.227 -1.849 0.688"], "the products' complex": ["N 1.584 0.546 0.999", "Si 0.429 0.561 -0.299", "N 0.719 1.778 -1.513", "Si -0.403 2.936 -2.113", "N 0.677 -0.935 -1.142", "Si 0.654 -1.149 -2.850", "N 0.845 -1.829 2.825", "Si 1.247 -3.407 2.242", "O -3.106 0.050 -1.173", "O -1.518 2.912 1.786", "O -1.830 -0.976 2.162", "O -1.043 0.804 0.288", "H 1.538 1.319 1.663", "H 2.561 0.384 0.752", "H 1.666 1.851 -1.886", "H 0.256 3.699 -3.204", "H -0.856 3.914 -1.085", "H -1.633 2.304 -2.662", "H 0.726 -1.789 -0.588", "H 0.689 -2.609 -3.130", "H 1.823 -0.529 -3.533", "H -0.561 -0.584 -3.496", "H 1.009 -1.643 3.816", "H 0.495 -4.418 3.028", "H 0.839 -3.474 0.816", "H 2.692 -3.769 2.314", "H -2.310 0.349 -0.634", "H -1.438 3.674 1.194", "H -1.327 2.117 1.197", "H -1.561 -0.312 1.469", "H -0.966 -1.347 2.461", "H 1.179 -1.028 2.263", "H -3.077 0.600 -1.969"], "intermediate 3": ["N 1.722 1.069 0.506", "Si -0.006 -0.212 0.467", "N -1.451 -1.291 0.424", "Si -2.194 -1.922 -0.982", "N 0.921 -1.245 1.530", "Si 0.568 -2.902 1.838", "N -0.860 1.195 1.089", "Si -2.556 1.243 1.414", "O 3.658 0.446 -1.878", "O -0.499 3.014 -1.378", "O 0.218 -0.324 -1.178", "O 1.404 1.565 -2.544", "H 2.518 0.647 0.015", "H 2.033 1.298 1.453", "H -1.891 -1.560 1.301", "H -1.338 -2.854 -1.768", "H -3.392 -2.703 -0.556", "H -2.676 -0.885 -1.936", "H 1.818 -0.929 1.892", "H 0.445 -3.744 0.618", "H 1.712 -3.441 2.628", "H -0.659 -3.129 2.649", "H -0.727 2.442 -0.620", "H -3.391 1.076 0.198", "H -3.035 0.264 2.427", "H -2.840 2.600 1.963", "H 4.344 1.128 -1.900", "H 1.546 1.958 0.032", "H 0.221 2.499 -1.859", "H 2.807 0.914 -2.186", "H 0.697 0.397 -1.701", "H 1.214 1.440 -3.484", "H -0.328 1.947 1.526"]}, "run_times": ["search by a learned potential (OrbMol-v2) plus a model of solvation (33 atoms): 707 s on 32 vCPUs (AMD EPYC).", "convergence of saddles, with the descents to their ends, by B3LYP-D4 in C-PCM water, in PySCF, 9 runs (33 atoms): 576 to 1,056 s each on 16 vCPUs (AMD EPYC, Intel Xeon).", "relaxation of the lowest candidates by B3LYP-D4 in C-PCM water, in PySCF, 6 runs (33 atoms): 485 to 879 s each on 16 vCPUs (AMD EPYC, Intel Xeon).", "vibrations by B3LYP-D4 in C-PCM water, in PySCF, 8 runs (33 atoms): 759 to 1,506 s each on 32 vCPUs (AMD EPYC, Intel Xeon).", "search by a learned potential (OrbMol-v2) plus a model of solvation, 3 runs (11 to 22 atoms): 270 to 445 s each on 16 vCPUs (AMD EPYC).", "relaxation of the lowest candidates by B3LYP-D4 in C-PCM water, in PySCF, 2 runs (18 to 22 atoms): 179 to 413 s each on 8 vCPUs (AMD EPYC).", "vibrations by B3LYP-D4 in C-PCM water, in PySCF, 2 runs (18 to 22 atoms): 224 to 444 s each on 16 vCPUs (AMD EPYC).", "relaxation of the lowest candidates by B3LYP-D4 in C-PCM water, in PySCF, 3 runs (3 to 11 atoms): 17 to 108 s each on 4 vCPUs (AMD EPYC).", "vibrations by B3LYP-D4 in C-PCM water, in PySCF, 3 runs (3 to 11 atoms): 7 to 101 s each on 4 vCPUs (AMD EPYC).", "search by a learned potential (OrbMol-v2) plus a model of solvation, 2 runs (3 to 7 atoms): 10 to 22 s each on 4 vCPUs (AMD EPYC).", "def2-TZVPD single points in PySCF, in four functionals in SMD water, and in ωB97M-V also in C-PCM and a vacuum, 8 runs (33 atoms): 826 to 993 s each on 8 vCPUs (AMD EPYC, Intel Xeon).", "def2-TZVPD single points in PySCF, in four functionals in SMD water, and in ωB97M-V also in C-PCM and a vacuum, 5 runs (3 to 22 atoms): 18 to 417 s each on 4 vCPUs (AMD EPYC)."]}